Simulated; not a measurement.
{"formula": "V5SiB2", "space_group": "I4/mcm", "property": "optical response and colour of a metal", "method": {"name": "r²SCAN", "program": "dft", "known_error": "In our tests on 21 metals, its reflectance near 633 nm missed the measured one by 4 percentage points in the median, but by 19 to 28 in copper, TiN and AuAl₂, and in an earlier test by 38 in VN."}, "notes": ["The spectrum is that of independent particles, without local fields or spin–orbit coupling. The free electrons' damping isn't calculated, but taken as 0.1 eV. The transitions between bands are smeared by 0.1 eV, and their lifetimes, which would smooth peaks and dips, are left out.", "A reflectance is a flat surface's at normal incidence, and the colour is that of its mirror reflection in daylight. They and ε are means over polarisations. The film is free-standing and has that mean ε, and the sunlight is AM1.5G. The sphere is far smaller than the wavelength, and a value for a range is a mean over photon energy.", "The lowest plasmon is taken as the first energy at which ε₁ rises through zero with an ε₂ under 2, or under 5 if that zero is sharp. The strongest peak of energy loss can lie far higher. Over 8 eV ε₁ often grazes zero, so the plasmon can be many eV wide, and another zero could have counted. Its energy hasn't been tested against measurement."], "values": {"unscreened_plasma_energy_of_free_electrons_eV": 3.04, "least_unscreened_plasma_energy_over_polarisations_eV": 2.93, "polarisation_of_plasmon_and_onset": "none, as they are those of the mean ε", "lowest_plasmon_eV": 22.36, "interband_onset_eV": null, "reflectance_percent": {"450 nm": 51, "550 nm": 50, "633 nm": 54, "650 nm": 54}, "permittivity_at_633_nm": {"ε1": 3.4, "ε2": 23}, "interband_ε2": {"0.5 eV": 49, "0.75 eV": 57, "1 eV": 39, "1.25 eV": 33, "1.5 eV": 29, "2 eV": 23, "3 eV": 17, "5 eV": 12}, "colour_CIELAB": {"L*": 77, "a*": 3, "b*": 1, "C*": 3}, "sunlight_absorbed_by_an_opaque_piece_percent": 44, "daylight_through_a_10_nm_film_percent": 22, "width_of_hyperbolic_range_eV": 0.0, "absorption_of_a_small_sphere_in_water_um2_per_um3": {"400 to 700 nm": 12, "700 to 1350 nm": 4.4}, "mean_interband_ε2_from_800_to_2500_nm": 42}, "structure": {"cell": {"a": 5.754, "c": 10.697}, "sites": [["V", "4c", 0, 0, 0], ["V", "16l", 0.1696, 0.6696, 0.1372], ["Si", "4a", 0, 0, 0.25], ["B", "8h", 0.3847, 0.8847, 0]], "relaxed_in": "r²SCAN", "starting_structure": "a measured one from the Crystallography Open Database"}, "ground_state": {"method": "r²SCAN", "program": "dft", "energy_above_hull_meV_per_atom": 0, "magnetic_order": "none"}, "notes_on_the_results": {"notes": ["The free electrons' plasma energy is 3.04 eV (2.9 across c and 3.2 along c). The mean ε₁ first rises through zero at 0.42 eV, but with an ε₂ of 60 that is too damped to count as a plasmon. The lowest zero that is sharp, or has little loss, is the plasmon at 22.36 eV.", "The mean ε₂ of the transitions between bands is already over 1 at 0.3 eV, the lowest energy that is looked at, so no onset is given. A clear window, in which it stays under 1 just above the plasmon, is looked for only where the plasmon lies under 5 eV.", "The absorption of a small sphere of it in water has no strong, clear peak between 0.5 and 5 eV, but rises to 46 μm² per μm³ by 5 eV. The sphere's plasmon needs ε₁ near −3.5 and a small ε₂.", "From 6.94 eV to 7.41 eV, ε₁ is negative for one polarisation and positive for another, and that is the widest of several such stretches. But to count as hyperbolic it has to be larger in size than ε₂ in both, and no such range is 0.05 eV wide. Within that stretch it comes nearest at 7.28 eV, where ε is −1.1 + 6.0i across c and 1.1 + 7.0i along c."]}, "run_times": {"this_property": ["r²SCAN single point with independent-particle optics (16 atoms, 392 k-points, 109 empty bands): 27 min on 4 vCPUs (AMD EPYC)."]}}